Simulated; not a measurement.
{"formula": "NaPdUS3", "space_group": "Cmcm", "property": "effective masses", "method": {"name": "r²SCAN without spin–orbit coupling or phonons, as the bare bands' conductivity masses, averaged over each edge's carriers at 300 K", "program": "The DFT code and BoltzTraP2 26.3.1"}, "notes": ["A carrier's mass is the harmonic mean over directions.", "The distance to the next band is the least at one k-point, among the states within 0.1 eV of the edge.", "The masses are averaged over magnetic domains.", "The moments are held in their order, which a real crystal may have lost at 300 K. Another order, even of nearly the same energy, can halve or double a heavy mass.", "In reality an actinide's 5f bands are much changed by spin–orbit coupling and by correlation, which are left out, so the figures for any edge that is made of them are only a rough guide.", "The remaining notes are on the crystal's structure and ground state.", "A partly filled 5f shell has several states in r²SCAN, and a calculation can end in one that is up to 0.1 eV per atom above the lowest, with another gap and another ranking of the magnetic orders.", "The ground state's moments on uranium are the spins alone, without the orbital moments that spin–orbit coupling brings. The real moments on uranium, and their order, may be quite different, or they may vanish.", "r²SCAN puts the filled 5f levels of uranium too high and the empty ones too low, so the real gap may be much wider than r²SCAN's.", "With spin–orbit coupling a gap in r²SCAN is usually too narrow, so it needn't be nearer the real one than the gap without.", "r²SCAN can choose the wrong magnetic order, or give one to a crystal that really has none."], "caution": "Some of these results are doubtful; see the notes after them.", "structure": {"cell": {"a": 3.98, "b": 12.708, "c": 10.253}, "sites": [["Na", "4c", 0, 0.259, 0.25], ["Pd", "4c", 0, 0.5483, 0.25], ["U", "4a", 0, 0, 0], ["S", "4c", 0, 0.9323, 0.25], ["S", "8f", 0, 0.3643, 0.5457]], "relaxed_in": "r²SCAN", "starting_structure": "a calculated one from the Open Quantum Materials Database"}, "values": {"electron_mass_mₑ": 5.4, "electron_masses_by_direction_mₑ": {"along a": 3.0, "along b": 8.3, "along c": 9.8}, "electron_density_of_states_mass_mₑ": 6.9, "effective_density_of_conduction_states_at_300_K_per_cm3": 4.5e+20, "distance_to_the_next_conduction_band_of_its_spin_eV": 0.0, "hole_mass_mₑ": 3.0, "hole_masses_by_direction_mₑ": {"along a": 1.9, "along c": 2.3, "along b": 39}, "hole_density_of_states_mass_mₑ": 8.1, "effective_density_of_valence_states_at_300_K_per_cm3": 5.7e+20, "distance_to_the_next_valence_band_of_its_spin_eV": 0.0}, "ground_state": {"method": "r²SCAN", "program": "dft", "energy_above_hull_meV_per_atom": 56, "magnetic_order": "antiferromagnetic"}, "notes_on_the_results": {"notes": ["The gap of these bands, 0.53 eV, is well under HSE06's, 1.16, so their edges may be other states than the real ones, or have other shapes.", "The magnetic cell is twice as large as the crystal's primitive cell. That folds the bands, so the next band can be the same one, brought from another wavevector."], "on_the_method": {"known_error": "We have no test on magnets or on bands as narrow as its electrons' and holes', whose masses depend strongly on the functional, and whose real carriers often hop as small polarons."}}, "run_times": {"this_property": ["r²SCAN single point with band energies, 7 runs (24 atoms, 96 k-points, spin-polarised): from 50 s (bands at 2 k-points) to 5.1 min (bands at 320 k-points) on 16 vCPUs, summing to 13 min.", "BoltzTraP2, band interpolation and Boltzmann transport (24 atoms, 28 bands, 757 irreducible k-points): 39 s on 4 vCPUs (Intel Xeon).", "Together these used 3.6 vCPU-hours."]}}